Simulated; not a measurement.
{"formula": "C12H9ClN4OS", "space_group": "P-1", "property": "electric field gradients and quadrupole couplings", "method": {"name": "r²SCAN+rVV10", "program": "dft", "known_error": "In our tests on 74 crystals, 83 quadrupole couplings of various elements lay typically 10% from the measured ones, and within 25% four times in five, though small ones can be far off."}, "notes": ["The gradients are for atoms at rest. Vzz is the tensor's principal value of largest size. A coupling is the size of eQVzz/h, for the isotope's tabulated quadrupole moment Q (Stone, IAEA, INDC(NDS)-0833, 2021). A site's number counts its element's sites in the structure's order.", "Our tests had no ²H, and no ¹⁴N in a molecule. Where water or a CH₃, NH₃ or NH₄ group turns, a measured coupling is an average, and can be far smaller.", "The remaining notes are on the crystal's structure and ground state.", "In a crystal of molecules, the gap in r²SCAN+rVV10 was typically 35 to 45% narrower than by G₀W₀ in our tests."], "caution": "Some of these results are doubtful; see the notes after them.", "structure": {"cell": {"a": 7.088, "b": 7.909, "c": 11.04, "alpha": 80.18, "beta": 74.76, "gamma": 85.35}, "sites": [["C", "2i", 0.0221, 0.2556, 0.096], ["C", "2i", 0.0468, 0.6308, 0.8163], ["C", "2i", 0.069, 0.4029, 0.2722], ["C", "2i", 0.0877, 0.7757, 0.9844], ["C", "2i", 0.1256, 0.6479, 0.3705], ["C", "2i", 0.125, 0.112, 0.6342], ["C", "2i", 0.2338, 0.5544, 0.8095], ["C", "2i", 0.2723, 0.6975, 0.9758], ["C", "2i", 0.3467, 0.5883, 0.8871], ["C", "2i", 0.3512, 0.8938, 0.6049], ["C", "2i", 0.3664, 0.0908, 0.7385], ["C", "2i", 0.4482, 0.9485, 0.6846], ["H", "2i", 0.0586, 0.3504, 0.7406], ["H", "2i", 0.0274, 0.8598, 0.0539], ["H", "2i", 0.0934, 0.8606, 0.4571], ["H", "2i", 0.2958, 0.4729, 0.738], ["H", "2i", 0.3579, 0.7249, 0.0379], ["H", "2i", 0.4039, 0.7816, 0.5593], ["H", "2i", 0.4292, 0.1436, 0.8031], ["H", "2i", 0.4198, 0.1178, 0.2981], ["H", "2i", 0.4941, 0.533, 0.8754], ["O", "2i", 0.1667, 0.2919, 0.3203], ["N", "2i", 0.0405, 0.8046, 0.3955], ["N", "2i", 0.0489, 0.5727, 0.292], ["N", "2i", 0.191, 0.974, 0.5778], ["N", "2i", 0.2038, 0.1715, 0.7152], ["S", "2i", 0.3123, 0.567, 0.43], ["Cl", "2i", 0.2521, 0.1528, 0.0789]], "relaxed_in": "r²SCAN+rVV10", "starting_structure": "a measured one from the Crystallography Open Database"}, "values": {"sites": {"C1": {"Vzz_1e21_V_per_m2": -3.47, "asymmetry": 0.69}, "C2": {"Vzz_1e21_V_per_m2": 1.8, "asymmetry": 0.49}, "C3": {"Vzz_1e21_V_per_m2": 3.09, "asymmetry": 0.75}, "C4": {"Vzz_1e21_V_per_m2": 2.62, "asymmetry": 0.29}, "C5": {"Vzz_1e21_V_per_m2": -2.35, "asymmetry": 0.97}, "C6": {"Vzz_1e21_V_per_m2": 1.75, "asymmetry": 0.74}, "C7": {"Vzz_1e21_V_per_m2": 3.11, "asymmetry": 0.25}, "C8": {"Vzz_1e21_V_per_m2": 3.13, "asymmetry": 0.14}, "C9": {"Vzz_1e21_V_per_m2": 2.94, "asymmetry": 0.06}, "C10": {"Vzz_1e21_V_per_m2": 4.27, "asymmetry": 0.61}, "C11": {"Vzz_1e21_V_per_m2": 3.72, "asymmetry": 0.65}, "C12": {"Vzz_1e21_V_per_m2": 2.82, "asymmetry": 0.16}, "H1": {"Vzz_1e21_V_per_m2": 2.4, "asymmetry": 0.26, "isotope": "2H", "quadrupole_coupling_size_MHz": 0.166, "highest_NQR_line_MHz": 0.135}, "H2": {"Vzz_1e21_V_per_m2": 2.86, "asymmetry": 0.07, "isotope": "2H", "quadrupole_coupling_size_MHz": 0.198, "highest_NQR_line_MHz": 0.152}, "H3": {"Vzz_1e21_V_per_m2": 2.72, "asymmetry": 0.21, "isotope": "2H", "quadrupole_coupling_size_MHz": 0.188, "highest_NQR_line_MHz": 0.151}, "H4": {"Vzz_1e21_V_per_m2": 2.78, "asymmetry": 0.07, "isotope": "2H", "quadrupole_coupling_size_MHz": 0.192, "highest_NQR_line_MHz": 0.148}, "H5": {"Vzz_1e21_V_per_m2": 2.89, "asymmetry": 0.05, "isotope": "2H", "quadrupole_coupling_size_MHz": 0.2, "highest_NQR_line_MHz": 0.152}, "H6": {"Vzz_1e21_V_per_m2": 2.64, "asymmetry": 0.03, "isotope": "2H", "quadrupole_coupling_size_MHz": 0.183, "highest_NQR_line_MHz": 0.138}, "H7": {"Vzz_1e21_V_per_m2": 2.81, "asymmetry": 0.06, "isotope": "2H", "quadrupole_coupling_size_MHz": 0.194, "highest_NQR_line_MHz": 0.149}, "H8": {"Vzz_1e21_V_per_m2": 2.76, "asymmetry": 0.06, "isotope": "2H", "quadrupole_coupling_size_MHz": 0.191, "highest_NQR_line_MHz": 0.146}, "H9": {"Vzz_1e21_V_per_m2": 2.9, "asymmetry": 0.06, "isotope": "2H", "quadrupole_coupling_size_MHz": 0.201, "highest_NQR_line_MHz": 0.153}, "O": {"Vzz_1e21_V_per_m2": -16.6, "asymmetry": 0.11, "isotope": "17O", "quadrupole_coupling_size_MHz": 10.3, "highest_NQR_line_MHz": 3.08}, "N1": {"Vzz_1e21_V_per_m2": -6.66, "asymmetry": 0.6, "isotope": "14N", "quadrupole_coupling_size_MHz": 3.29, "highest_NQR_line_MHz": 2.96}, "N2": {"Vzz_1e21_V_per_m2": -5.37, "asymmetry": 0.9, "isotope": "14N", "quadrupole_coupling_size_MHz": 2.65, "highest_NQR_line_MHz": 2.59}, "N3": {"Vzz_1e21_V_per_m2": -8.21, "asymmetry": 0.03, "isotope": "14N", "quadrupole_coupling_size_MHz": 4.06, "highest_NQR_line_MHz": 3.08}, "N4": {"Vzz_1e21_V_per_m2": -7.92, "asymmetry": 0.1, "isotope": "14N", "quadrupole_coupling_size_MHz": 3.92, "highest_NQR_line_MHz": 3.04}, "S": {"Vzz_1e21_V_per_m2": -21.5, "asymmetry": 0.82, "isotope": "33S", "quadrupole_coupling_size_MHz": 36.1, "highest_NQR_line_MHz": 20.0}, "Cl": {"Vzz_1e21_V_per_m2": 35.5, "asymmetry": 0.19, "Vzz_axis": "towards a neighbouring C", "isotope": "35Cl", "quadrupole_coupling_size_MHz": 70.2, "highest_NQR_line_MHz": 35.3}}}, "ground_state": {"method": "r²SCAN+rVV10", "program": "dft", "energy_above_hull_meV_per_atom": 260, "magnetic_order": "none"}, "notes_on_the_results": {"notes": ["By Löwdin's projections, Cl's p orbital along the axis of Vzz holds 1.28 electrons, and the two across it 1.93 each on average. These counts move charge from anions to cations, so they compare only between sites with like neighbours, and to about 0.03 electron. In our tests such counts followed large changes of a gradient, but not always those of about 10%.", "Where the asymmetry is near 1, Vzz's sign and axis say little."]}, "run_times": {"this_property": ["r²SCAN+rVV10 single point with electric field gradients (56 atoms, 72 k-points): 31 s on 16 vCPUs (Intel Xeon).", "r²SCAN+rVV10 single point (56 atoms, 72 k-points): 97 s on 16 vCPUs (Intel Xeon).", "Together these used 34 vCPU-minutes."]}}